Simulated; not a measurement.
{"formula": "HgAlF5", "space_group": "Immm", "property": "electric field gradients and quadrupole couplings", "method": {"name": "r²SCAN", "program": "dft", "known_error": "These runs use's own PAW data, which differ from the ground state's."}, "notes": ["The gradients are for atoms at rest. Vzz is the tensor's principal value of largest size. A coupling is the size of eQVzz/h, for the isotope's tabulated quadrupole moment Q (Stone, IAEA, INDC(NDS)-0833, 2021). A site's number counts its element's sites in the structure's order.", "Spin–orbit coupling is left out, which can move the gradients at and beside Hg. In our tests it moved some heavy elements' by next to nothing, and Bi's in Bi₂Se₃ by over half.", "We haven't compared a gradient at Hg with measurement, so the known error doesn't cover it.", "The remaining notes are on the crystal's structure and ground state.", "The gap of a halide in r²SCAN is typically 25 to 35% too narrow, by our tests.", "With spin–orbit coupling a gap in r²SCAN is usually too narrow, so it needn't be nearer the real one than the gap without."], "values": {"sites": {"Hg": {"Vzz_1e21_V_per_m2": -17.3, "asymmetry": 0.76, "Vzz_axis": "along c (towards a neighbouring F)", "isotope": "201Hg", "quadrupole_coupling_size_MHz": 162, "highest_NQR_line_MHz": 88.2}, "Al": {"Vzz_1e21_V_per_m2": 1.49, "asymmetry": 0.67, "isotope": "27Al", "quadrupole_coupling_size_MHz": 5.3, "highest_NQR_line_MHz": 1.48}, "F1": {"Vzz_1e21_V_per_m2": 11.9, "asymmetry": 0.21}, "F2": {"Vzz_1e21_V_per_m2": -8.57, "asymmetry": 0.67}, "F3": {"Vzz_1e21_V_per_m2": 14.3, "asymmetry": 0.0}}}, "structure": {"cell": {"a": 3.678, "b": 6.603, "c": 7.914}, "sites": [["Hg", "2a", 0, 0, 0], ["Al", "2c", 0.5, 0.5, 0], ["F", "2d", 0.5, 0, 0.5], ["F", "4h", 0, 0.2743, 0.5], ["F", "4i", 0, 0, 0.2751]], "relaxed_in": "r²SCAN", "starting_structure": "a calculated one, made by putting other elements into a structure from the Materials Project or the Crystallography Open Database and relaxing it with the learned potential PET-OMat"}, "ground_state": {"method": "r²SCAN", "program": "dft", "energy_above_hull_meV_per_atom": 46, "magnetic_order": "none"}, "run_times": {"this_property": ["r²SCAN single point with electric field gradients (7 atoms, 432 k-points): 24 s on 4 vCPUs (Intel Xeon)."]}}